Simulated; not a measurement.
{"formula": "Ir2HfIn", "space_group": "I4/mmm", "property": "plasma frequency and Fermi velocity", "method": {"name": "r²SCAN", "program": "The DFT code and BoltzTraP2 26.3.1", "known_error": "In our tests on 28 metals, its plasma frequencies missed the measured ones by 13% in the median and were mostly too high, most of all in the magnets Fe and FeSn, at 1.7 and 2.6 times the measured."}, "notes": ["BoltzTraP2 interpolated the bands from 288 irreducible k-points. The sums over the Fermi surface are at 300 K, without spin–orbit coupling. The plasma frequency is Drude's, unscreened. All electrons are taken to have one mean free path λ, which isn't calculated. Correlations that make electrons heavier are left out."], "caution": "Some of these results are doubtful; see the notes after them.", "values": {"plasma_frequency_eV": 5.4, "rms_fermi_velocity_1e5_m_per_s": 9.45, "resistivity_times_mean_free_path_1e-16_ohm_m2": 16.0, "lowest_plasma_frequency_eV": 2.41, "highest_plasma_frequency_eV": 8.71, "resistivity_times_mean_free_path_along_best_axis_1e-16_ohm_m2": 6.24, "resistivity_times_mean_free_path_along_worst_axis_1e-16_ohm_m2": 74.4}, "structure": {"cell": {"a": 4.316, "c": 7.239}, "sites": [["Ir", "4d", 0, 0.5, 0.25], ["Hf", "2a", 0, 0, 0], ["In", "2b", 0, 0, 0.5]], "relaxed_in": "r²SCAN", "starting_structure": "a calculated one from the Open Quantum Materials Database"}, "ground_state": {"method": "r²SCAN", "program": "dft", "energy_above_hull_meV_per_atom": 0, "magnetic_order": "none"}, "notes_on_the_results": {"notes": ["The plasma frequency is 2.41 eV in the ab plane and 8.71 along c, with a root mean square of 5.40. On their own k-mesh, these sums have 0.21 states per eV and atom at the Fermi level.", "The resistivity times λ is 74.4 × 10⁻¹⁶ Ω m² in the ab plane and 6.24 along c, with a harmonic mean of 16.0.", "Its free electrons move almost only along one direction. Such a metal often opens a gap by a Peierls distortion, which needs a larger cell or less symmetry than the relaxation allows."]}, "run_times": {"this_property": ["r²SCAN single point with band energies, 3 runs (4 atoms, 9×9×9 k-mesh): from 10 s (bands at 105 k-points) to 13 s (bands at 320 k-points) on 4 vCPUs (AMD EPYC), summing to 35 s.", "BoltzTraP2, band interpolation and Boltzmann transport, 2 runs (4 atoms, 3 bands): 6 s (105 irreducible k-points) and 8 s (288 irreducible k-points) on 4 vCPUs (AMD EPYC).", "Together these used 3.3 vCPU-minutes."]}}